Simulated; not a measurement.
{"material": "amorphous Sb₂₆Te₅₈Se₁₆", "family": "selector and phase-change alloys", "design": {"base": "Te", "second": "Se", "second_percent": 16, "third": "Sb", "third_percent": 26, "fourth": null, "fourth_percent": 0}, "nominal_atomic_percent": {"Sb": 26.0, "Se": 16.0, "Te": 58.0}, "method": "One cell of this glass, which learned potentials quenched from the melt and DFT then relaxed. One cell's values scatter about the glass's. The melts were cooled under a load, which was chosen to bring six trial glasses near their measured densities. So fast a quench leaves more disorder than a real glass has, and the composition may really crystallise or unmix. The cells were relaxed in r²SCAN+rVV10 at one k-point, without spin, first by VASP and then more tightly by our DFT code, which moved this cell's atoms by up to 0.09 Å. The density, the neighbours, the spectrum and HSE06's levels are our DFT code's, of the cells as it left them. The moduli, the formation energy and any dielectric constant are VASP's, of the cells as VASP had left them. A cell counts as relaxed if no force is over 0.15 eV/Å. A learned potential proposes how the ions follow a strain or a field, and directions in which it slides are pinned. That can leave one cell's modulus a fifth too high. The moduli are Voigt's averages, an upper bound. Neighbours are counted within 0.4 Å of the sum of their covalent radii but not across four-membered rings, and their means are over the atoms. The mean bond length averages each kind of bond's median. The formation energy is from the elements' crystals and molecules, whose runs had their own cutoff and k-meshes, with no correction. The electrons' responses are plain r²SCAN's. The spectrum is our DFT code's, of independent electrons on a 2×2×2 mesh, with the empty bands raised by HSE06's shift. Tauc's line is fitted where α is 100,000 to 400,000 per cm. The index is at 1550 nm, from that spectrum alone. The index leaves out the defects' absorption, below the Tauc gap or under 0.25 eV in r²SCAN. From that cut up to the foot of the range of Tauc's fit, or to 0.2 eV above the cut if that is higher, ε₂ is capped by a curve of Tauc's form, (1 − cut/E)², which is scaled to meet the spectrum there, so that ε₂ falls to zero with no step. That shape is a choice. The cut, and the share of ε₂ that the cap keeps, are the whole glass's. A nearly gapless cell's index can be a fifth from the others'. The gap between a cell's HSE06 levels is left out where its gap at Γ in r²SCAN+rVV10 is under 0.25 eV, as such a cell may have a lower state with spin.", "check_against_measurements": {"summary": "Against measurements on chalcogenide films and glasses, this method's mean error, and its root-mean-square error in a change, were: density 3% low and 4% (32 cases, and 1 with no value); Young's modulus 14% low and 20% (32 cases); index 7% high and 11% (18 cases); dielectric constant κ 4% high and 24% (8 cases, and 2 with no value); Tauc gap 22% low and 29% (27 cases). Over amorphous materials of all sorts, they were 1% high and 2% for 50 bond lengths, and 1% high and 13% for 53 coordination numbers. Between like materials the Tauc gap did no better than predicting no change. There were too few cases to judge dielectric constant κ. No formation energy or thermal conductivity was compared. The check didn't have the cap on the spectrum, or our DFT code's relaxation, spectra and levels, so the errors with those are untested.", "properties": {"density": {"bar": "met", "least_change_taken_as_resolved": "10%"}, "Young's modulus": {"bar": "missed, with an error in a change of 20%, against a bar of 13% and 44% for predicting no change", "least_change_taken_as_resolved": "22%"}, "refractive index": {"bar": "missed, with an error in a change of 11%, against a bar of 3.5% and 22% for predicting no change", "least_change_taken_as_resolved": "13%"}, "mean bond length": {"bar": "missed, with an error in a change of 2.7% among films, against a bar of 2% and 22% for predicting no change", "least_change_taken_as_resolved": "4%"}, "mean coordination number": {"bar": "missed, with an error in a change of 13% (15% among films), against a bar of 10% and 69% for predicting no change", "least_change_taken_as_resolved": "17%"}}, "failed": {"Tauc gap, between like materials": "an error in a change of 29%, against a bar of 9% and 24% for predicting no change"}}, "atoms_in_the_cell": {"Sb": 26, "Se": 16, "Te": 58}, "density_g_per_cm3": 5.757, "youngs_modulus_gpa": null, "mean_coordination": 2.6, "mean_bond_length_angstrom": 2.836, "formation_energy_ev_per_atom": -0.016, "refractive_index": 4.866, "tauc_gap_ev": 0.647, "bulk_modulus_gpa": null, "shear_modulus_gpa": null, "hse06_gap_between_levels_at_gamma_ev": null, "failures": ["It gave no response to a field. As VASP had left it, its gap in r²SCAN is under 0.25 eV, which is too narrow for a finite field."], "structure_from_the_learned_potential": {"cubic_cell_side_angstrom": 14.921, "positions_angstrom": {"Sb": [[1.809, 0.404, 1.698], [12.341, 10.581, 12.45], [14.527, 13.15, 10.067], [5.765, 9.369, 1.733], [9.757, 1.965, 1.565], [5.386, 5.833, 13.977], [10.372, 13.469, 10.354], [13.552, 12.852, 4.079], [5.378, 9.354, 10.637], [0.616, 2.249, 10.584], [3.226, 11.555, 8.533], [5.206, 12.393, 4.337], [9.674, 11.134, 4.668], [13.687, 5.042, 8.074], [1.241, 9.905, 11.723], [12.671, 0.987, 7.95], [6.159, 13.978, 11.349], [0.909, 6.093, 11.379], [10.022, 9.533, 9.017], [2.243, 11.157, 2.83], [8.409, 11.009, 12.829], [9.025, 7.078, 0.719], [5.784, 1.259, 0.823], [2.922, 14.282, 13.019], [6.21, 5.54, 3.173], [10.808, 6.26, 10.073]], "Se": [[3.966, 11.587, 11.082], [11.29, 6.069, 1.788], [8.21, 0.273, 0.301], [11.721, 7.542, 8.027], [12.211, 11.391, 9.84], [14.368, 14.006, 7.505], [0.204, 2.707, 8.027], [9.805, 9.659, 0.541], [10.256, 8.776, 11.597], [0.748, 10.764, 9.104], [14.113, 8.299, 11.851], [4.218, 9.163, 8.27], [4.038, 14.052, 1.041], [7.918, 7.579, 3.097], [4.895, 1.088, 12.735], [6.597, 12.799, 13.621]], "Te": [[2.146, 8.643, 14.637], [9.279, 5.086, 12.734], [5.366, 0.225, 7.992], [3.139, 3.711, 13.959], [0.712, 7.059, 8.44], [7.899, 11.653, 10.032], [10.626, 12.835, 13.32], [10.462, 3.589, 8.826], [6.087, 0.821, 3.835], [10.127, 14.147, 7.411], [8.065, 2.643, 5.115], [0.079, 12.851, 1.562], [13.701, 5.667, 4.881], [7.842, 9.926, 6.356], [3.16, 5.246, 7.924], [13.212, 3.718, 14.194], [7.014, 6.597, 7.054], [10.099, 4.509, 6.23], [14.154, 2.501, 2.264], [12.077, 0.384, 0.848], [2.944, 3.928, 10.639], [1.066, 7.814, 5.449], [3.702, 7.37, 11.901], [12.385, 9.676, 0.641], [2.193, 14.524, 4.954], [13.331, 4.621, 10.985], [6.834, 8.431, 13.807], [4.442, 9.642, 4.382], [3.359, 3.162, 1.978], [5.78, 4.202, 7.533], [7.233, 4.243, 0.918], [0.961, 5.383, 14.363], [14.598, 0.951, 4.809], [1.248, 11.731, 5.507], [10.967, 8.675, 4.282], [3.838, 2.207, 4.737], [12.602, 0.596, 10.774], [8.003, 7.358, 9.555], [6.537, 12.479, 6.896], [13.429, 9.92, 4.67], [12.664, 6.909, 14.729], [2.175, 14.7, 10.157], [12.042, 3.292, 4.54], [6.823, 4.246, 11.863], [3.785, 10.829, 0.036], [10.605, 2.714, 13.517], [0.63, 8.874, 2.202], [11.121, 13.115, 2.356], [14.912, 12.125, 12.965], [0.856, 1.01, 13.92], [3.238, 6.165, 5.153], [0.945, 4.528, 3.261], [11.685, 11.947, 6.566], [7.196, 11.979, 2.431], [4.098, 6.801, 1.742], [9.655, 0.46, 4.063], [7.783, 1.407, 8.487], [8.446, 0.822, 11.197]]}}, "structure_relaxed_by_dft": {"cubic_cell_side_angstrom": 15.055, "positions_angstrom": {"Sb": [[2.021, 0.279, 1.923], [12.214, 10.593, 12.462], [14.465, 13.324, 10.132], [6.017, 9.099, 1.936], [9.926, 1.838, 1.546], [5.351, 5.743, 14.07], [10.339, 13.582, 10.512], [13.727, 12.858, 4.028], [5.356, 9.642, 10.873], [0.293, 2.468, 10.663], [3.175, 11.763, 8.714], [5.474, 12.489, 4.203], [9.734, 11.39, 4.576], [13.687, 5.11, 8.109], [1.111, 10.271, 11.919], [12.48, 0.93, 7.942], [6.029, 14.301, 11.172], [0.859, 6.246, 11.693], [9.877, 9.77, 8.384], [2.428, 11.155, 2.93], [8.159, 11.306, 12.919], [9.482, 6.776, 1.009], [5.875, 1.234, 0.827], [2.845, 14.544, 12.974], [6.32, 5.219, 3.154], [10.755, 6.71, 10.252]], "Se": [[3.902, 11.87, 11.235], [11.955, 6.176, 1.86], [8.284, 0.2, 0.346], [11.547, 7.797, 7.957], [12.202, 11.578, 9.974], [14.31, 14.276, 7.424], [0.053, 2.887, 8.09], [9.821, 9.44, 0.556], [10.254, 8.861, 11.874], [0.758, 10.858, 9.286], [14.115, 8.668, 11.893], [4.356, 9.429, 8.496], [4.083, 14.103, 0.962], [8.306, 6.978, 3.381], [4.816, 1.198, 12.711], [6.436, 13.194, 13.495]], "Te": [[2.298, 8.694, 14.822], [9.134, 5.393, 12.84], [5.707, 15.053, 7.568], [2.823, 3.602, 14.282], [0.509, 7.24, 8.552], [7.876, 11.869, 10.126], [10.401, 12.966, 13.447], [10.377, 3.73, 8.899], [6.406, 0.687, 3.698], [10.21, 14.09, 7.452], [8.383, 2.635, 4.998], [0.239, 12.914, 1.612], [13.928, 5.665, 5.129], [8.036, 9.645, 6.178], [3.216, 5.477, 8.28], [12.752, 3.114, 14.092], [7.114, 6.468, 7.34], [10.121, 4.626, 6.283], [14.612, 2.563, 2.62], [12.307, 0.71, 0.49], [2.705, 4.149, 10.946], [1.238, 7.949, 5.897], [3.717, 7.588, 12.108], [12.335, 9.778, 0.583], [2.209, 14.522, 5.077], [13.432, 4.832, 11.172], [7.116, 7.924, 14.047], [4.638, 9.726, 4.447], [3.519, 3.086, 2.295], [5.71, 4.216, 7.995], [7.238, 4.124, 0.737], [0.812, 5.458, 14.607], [14.734, 0.864, 4.98], [1.459, 11.781, 5.625], [11.183, 8.991, 4.062], [4.283, 2.062, 4.834], [12.65, 0.585, 10.809], [8.007, 7.658, 9.707], [6.742, 12.464, 6.777], [13.695, 9.918, 4.646], [12.865, 7.158, 14.742], [1.991, 15.016, 10.224], [12.2, 3.444, 4.73], [6.738, 4.416, 11.858], [4.219, 10.632, 0.25], [10.377, 2.828, 12.713], [0.796, 8.925, 2.329], [11.407, 13.08, 2.432], [14.747, 12.572, 12.999], [1.025, 1.268, 14.235], [3.574, 6.511, 5.58], [1.248, 4.463, 3.804], [11.715, 11.765, 6.716], [7.43, 11.891, 2.315], [4.24, 6.726, 1.913], [10.176, 0.37, 3.959], [8.047, 1.474, 8.073], [8.352, 0.948, 10.921]]}}, "structure_as_vasp_had_left_it": {"cubic_cell_side_angstrom": 15.055, "positions_angstrom": {"Sb": [[1.999, 0.275, 1.925], [12.246, 10.612, 12.466], [14.489, 13.33, 10.153], [6.006, 9.073, 1.94], [9.902, 1.842, 1.509], [5.323, 5.761, 14.054], [10.365, 13.601, 10.497], [13.727, 12.856, 4.042], [5.361, 9.665, 10.836], [0.324, 2.47, 10.679], [3.16, 11.783, 8.679], [5.46, 12.474, 4.207], [9.729, 11.44, 4.564], [13.69, 5.105, 8.108], [1.162, 10.291, 11.964], [12.515, 0.961, 7.951], [6.055, 14.288, 11.176], [0.85, 6.255, 11.685], [9.902, 9.771, 8.402], [2.42, 11.126, 2.96], [8.194, 11.269, 12.891], [9.451, 6.76, 0.99], [5.859, 1.205, 0.786], [2.868, 14.526, 13.027], [6.278, 5.179, 3.125], [10.767, 6.695, 10.238]], "Se": [[3.926, 11.901, 11.203], [11.919, 6.179, 1.872], [8.273, 0.173, 0.324], [11.569, 7.793, 7.946], [12.235, 11.596, 9.969], [14.34, 14.288, 7.446], [0.08, 2.886, 8.101], [9.796, 9.429, 0.537], [10.287, 8.879, 11.843], [0.763, 10.862, 9.317], [14.175, 8.666, 11.939], [4.345, 9.447, 8.463], [4.075, 14.084, 0.965], [8.265, 6.957, 3.364], [4.854, 1.186, 12.779], [6.456, 13.147, 13.491]], "Te": [[2.253, 8.71, 14.824], [9.12, 5.429, 12.82], [5.691, 15.049, 7.602], [2.829, 3.624, 14.277], [0.533, 7.219, 8.57], [7.888, 11.877, 10.1], [10.431, 12.953, 13.439], [10.362, 3.744, 8.881], [6.412, 0.641, 3.698], [10.233, 14.114, 7.444], [8.354, 2.607, 4.992], [0.242, 12.891, 1.62], [13.934, 5.67, 5.122], [8.053, 9.671, 6.181], [3.232, 5.491, 8.302], [12.76, 3.125, 14.092], [7.098, 6.532, 7.311], [10.102, 4.633, 6.26], [14.604, 2.549, 2.618], [12.304, 0.709, 0.481], [2.741, 4.149, 10.956], [1.222, 7.931, 5.88], [3.66, 7.656, 12.11], [12.312, 9.786, 0.578], [2.206, 14.485, 5.084], [13.409, 4.837, 11.171], [7.096, 7.96, 14.037], [4.637, 9.699, 4.47], [3.524, 3.066, 2.307], [5.74, 4.241, 7.952], [7.208, 4.123, 0.683], [0.797, 5.457, 14.614], [14.731, 0.848, 4.99], [1.431, 11.742, 5.66], [11.141, 9.008, 4.038], [4.278, 2.0, 4.84], [12.663, 0.601, 10.823], [8.013, 7.681, 9.7], [6.742, 12.462, 6.782], [13.662, 9.898, 4.651], [12.851, 7.15, 14.755], [2.025, 15.034, 10.262], [12.189, 3.444, 4.724], [6.724, 4.443, 11.827], [4.189, 10.635, 0.278], [10.344, 2.842, 12.77], [0.768, 8.897, 2.363], [11.416, 13.083, 2.416], [14.753, 12.605, 13.027], [1.015, 1.243, 14.245], [3.554, 6.485, 5.568], [1.257, 4.437, 3.822], [11.743, 11.778, 6.701], [7.429, 11.869, 2.323], [4.211, 6.714, 1.891], [10.172, 0.385, 3.938], [8.046, 1.47, 8.065], [8.38, 0.957, 10.929]]}}, "notes_on_the_results": {"why_null": "Values of hse06_gap_between_levels_at_gamma_ev that aren't known to be sound are left out. Values of youngs_modulus_gpa, bulk_modulus_gpa and shear_modulus_gpa that aren't known to be sound are left out."}, "run_times": ["melt and quench on a learned NEP in LAMMPS, and an anneal on PET-MAD-S 1.6, 6 runs (100 atoms): 865 to 1,418 s each on 4 vCPUs (AMD EPYC).", "r²SCAN+rVV10 relaxation in our DFT code, 6 runs (100 atoms): 87 to 469 s each on 8 vCPUs (AMD EPYC, Intel Xeon).", "r²SCAN optical spectrum and HSE06 levels in our DFT code, 6 runs (100 atoms): 137 to 217 s each on 16 vCPUs (AMD EPYC)."]}